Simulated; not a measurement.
{"formula": "Ba3CaRh2O9", "space_group": "C2/c", "property": "magnetic moments under pressure", "method": {"name": "r²SCAN, from cells of slightly less and more volume with the shape and atoms relaxed, at 0 K", "program": "dft", "known_error": "In our tests of r²SCAN on three strongly magnetic metals, the net moment's fall with pressure was within 12% of the measured one in two of them, but three times too small in YFe₂, and in 29 crystals whose d ln m/d ln V was 1 or more, another meta-GGA found no magnetic order in half, and typically differed by a factor of two in the rest."}, "notes": ["The remaining notes are on the crystal's structure and ground state.", "Without a U, r²SCAN can turn an insulating oxide or halide with moments into a metal.", "r²SCAN can give a metal moments that are too large, or that the real one lacks, and can choose the wrong order."], "caution": "Some of these results are doubtful; see the notes after them.", "structure": {"cell": {"a": 5.895, "b": 10.191, "c": 14.636, "beta": 91.43}, "sites": [["Ba", "4e", 0, 0.0027, 0.25], ["Ba", "8f", 0.0059, 0.3329, 0.5906], ["Ca", "4a", 0, 0, 0], ["Rh", "8f", 0.0117, 0.334, 0.1587], ["O", "4e", 0, 0.4834, 0.25], ["O", "8f", 0.0222, 0.1775, 0.0887], ["O", "8f", 0.2103, 0.4109, 0.4204], ["O", "8f", 0.223, 0.2599, 0.2572], ["O", "8f", 0.256, 0.4111, 0.0959]], "relaxed_in": "r²SCAN", "starting_structure": "a guess, made by putting other elements into another crystal's structure, and relaxing or resizing it with learned potentials"}, "values": {"log_moment_slope_with_log_volume": 0.03, "hydrostatic_bulk_modulus_GPa": 102}, "ground_state": {"method": "r²SCAN", "program": "dft", "energy_above_hull_meV_per_atom": 0, "magnetic_order": "ferromagnetic", "kind_of_order_is_decided_in_this_method": false}, "notes_on_the_results": {"notes": ["With 2% less and more volume (steps of 0.02 in ln V), and the shape and atoms relaxed, in the same magnetic order, the pressure changes by +2.13 and −1.97 GPa, which is a bulk modulus of 102 GPa. Each 1% of volume changes a by 0.36%, b by 0.33% and c by 0.32%, and the angles too.", "The integral of the spin density's size, which is 0.28 μB per atom, changes by −0.07% when squeezed and by +0.06% when stretched, so d ln m/d ln V is 0.03. The net moment doesn't change.", "Its elastic constants didn't settle whether the structure is mechanically stable, and these results are for it with its symmetry kept.", "The remaining notes are on the crystal's structure and ground state.", "Learned potentials relaxed some other structures of this formula and put them higher, and DFT didn't calculate them, so one may still be lower.", "The magnetic order is undecided, since the lowest states are too close to rank with confidence.", "The ground state leaves out spin–orbit coupling, which is strong on Rh, and can change or remove the moments, and with them the order and any gap."]}, "run_times": {"this_property": ["r²SCAN relaxation in a fixed cell, 9 runs (30 atoms, 252 k-points, spin-polarised): from 84 s (2 steps) to 11 min (5 steps) on 16 vCPUs (AMD EPYC), summing to 32 min."]}}